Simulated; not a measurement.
{"formula": "MgTe", "space_group": "R-3m", "property": "refractive index and optical absorption", "method": {"name": "r²SCAN+rVV10 by independent particles, moved to HSE06's gap, without excitons, local fields, phonons or spin–orbit coupling", "program": "dft", "known_error": "In our tests on 54 crystals with direct gaps over 1.2 eV, it missed the refractive index measured below the gap by 3% on average, while Abbe numbers were about a quarter too high, and absorption near the edge was often only half the measured."}, "notes": ["Local fields would lower the index and the absorption most for light polarised perpendicular to its layers. In our tests on four layered semiconductors, that index less the one within the layers was 0.2 to 0.6 too high, so a large birefringence may be half the real one, and a small one many times too small or of the wrong sign. If p, d or f levels of Te form a band edge, spin–orbit coupling mixes them, which can shrink the spread between polarisations.", "The onsets share the error of HSE06's gap. In our tests on 150 semiconductors to which it gave 1 to 4 eV, HSE06 missed the measured gap by 0.3 eV on average, and was up to about 1 eV too narrow in ionic ones.", "The remaining notes are on the crystal's structure and ground state.", "The gap in r²SCAN+rVV10 is typically 20 to 30% too narrow, by our tests.", "With spin–orbit coupling a gap in r²SCAN+rVV10 is usually too narrow, so it needn't be nearer the real one than the gap without."], "caution": "Some of these results are doubtful; see the notes after them.", "values": {"refractive_index_at_long_wavelengths": 2.31, "electronic_permittivity": 5.35, "refractive_index_at_589_nm": 2.46, "refractive_index_at_589_nm_by_polarisation": {"across c": 2.46, "along c": 2.45}, "birefringence_at_long_wavelengths": 0.014, "birefringence_at_589_nm": 0.012, "abbe_number": 12, "onset_of_direct_absorption_at_1_per_μm_eV": 3.24, "onset_above_band_gap_eV": 0.4, "onset_of_direct_absorption_at_10_per_μm_eV": 4.21, "direct_absorption_at_589_nm_per_μm": 0, "efficiency_of_an_ideal_solar_cell_0.5_μm_thick_by_direct_absorption_percent": 2.9}, "structure": {"cell": {"a": 4.633, "c": 21.359}, "sites": [["Mg", "6c", 0, 0, 0.1173], ["Te", "6c", 0, 0, 0.2526]], "relaxed_in": "r²SCAN+rVV10", "starting_structure": "a calculated one from the Alexandria database"}, "ground_state": {"method": "r²SCAN+rVV10", "program": "dft", "energy_above_hull_meV_per_atom": 71, "magnetic_order": "none"}, "notes_on_the_results": {"notes": ["Every transition is moved up by 0.24 eV, which makes the least direct gap 2.96 eV, as in HSE06. The band gap in HSE06 is 2.83 eV, and without phonons nothing is absorbed between the two.", "The transition across r²SCAN+rVV10's least direct gap, at Γ, is allowed: its Kane energy 2|p|²/m is 3.15 eV, as a mean over polarisations (0.00 across c and 9.4 along c).", "Some polarisation reaches 1 per μm at 3.00 eV, and at 3.54 eV all of them do, a spread of 0.54 eV. By axis, it is first reached at 3.54 eV across c and 3.00 eV along c.", "Up to 10 eV, the mean ε₂, smoothed by 0.1 eV, has peaks of 16 at 5.3 eV and 11 at 6.5 eV.", "Sunlight (AM1.5G) offers 2.9 mA/cm² above the band gap of 2.83 eV, of which a film 500 nm thick on a mirror, with no reflection at its front, absorbs 1.3 by direct transitions. With only the radiative loss of a perfect absorber with that gap, a film's efficiency would be 2.9%.", "Spin–orbit coupling, which is left out, narrows the least direct gap by 0.16 eV, and may move the onsets by as much.", "The remaining notes are on the crystal's structure and ground state.", "The crystal's relaxation began in space group P-3m1 with 12 atoms in the primitive cell, and ended within 0.03 Å of the higher symmetry of space group R-3m.", "The crystal lies 71 meV per atom above another structure of this formula, a measured one (COD 1538744) in space group P6_3mc."]}, "run_times": {"this_property": ["HSE06 single point with band energies (4 atoms, 108 k-points, bands at 1 k-point): 8 s on 16 vCPUs (AMD EPYC).", "r²SCAN+rVV10 single point with independent-particle optics (4 atoms, 200 k-points, 50 bands, k·p interpolation between the k-points): 22 s on 4 vCPUs (AMD EPYC).", "r²SCAN+rVV10 single point with independent-particle optics (4 atoms, 200 k-points, 1 k-point for the optics, 11 empty bands): 9 s on 4 vCPUs (AMD EPYC).", "Together these used 4.2 vCPU-minutes."]}}